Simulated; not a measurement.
{"film": "amorphous InGaZnO₄", "defect": "one added H", "method": "Plane-wave PAW DFT in VASP 6.6.1, with the potentials In_d, Ga_d_GW, Zn, O and H, at 450 eV, in a periodic amorphous cell of about 72 metal atoms, made self-consistent at the one k-point (¼, ¼, ¼). Each run begins with a rough one in PBEsol, which in a charged cell gives a BRMIX warning, as it starts from neutral atoms. Every run is a single point at a structure that r²SCAN relaxed in our DFT code, in a cell that a learned potential had quenched. A defect's structure is a minimum from a search about one site. It needn't be the lowest there, nor its charge the stable one. The cell has one defect for about 100 O, and a uniform background cancels any charge. Its O are matched to the perfect film's by the least movement, which also names any vacant site, and a distance from the defect is from the nearest of that site and its H. r²SCAN and LAK are meta-GGAs, and HSE06 is a screened hybrid. A shift is a core electron's binding energy, as XPS sees it, less its element's mean in the perfect cell. An initial-state shift has no hole, and is that of the depth of r²SCAN's 1s level, for the metals too. A shift with the hole comes from the cost in total energy of taking an electron from one atom's O 1s, In 3d, Ga 2p or Zn 2p shell and out of the cell, while the valence electrons relax, without spin, and the atoms and the other core electrons are held. That cost less the 1s level's depth is set against its mean over eight O, or two atoms of that metal, drawn at random from the perfect cell, and the difference is added to the initial-state shift. A defect's cell is aligned with the perfect one on the levels of the half of the atoms that lie furthest from the defect. The atoms described are any hydroxyl's O, the nearest metal to any H on metal and, where electrons are trapped, the nearby metal or pair of metals whose spheres gain most s electrons in r²SCAN. Beside an H, those must also match the metals that hold the electrons in our DFT code. If that leaves no O or no metal, the most changed one is added, which is that within 4 Å whose 1s level the defect moves most, up or down. In, Ga and Zn count as bonded to O within 2.65, 2.35 and 2.5 Å, and to H within 2.45, 2.2 and 2.25, and H to O within 1.3.", "film's_making": "The film is modelled by 8 cubic, periodic and stoichiometric cells of 168 atoms, with no surface and no hydrogen of their own. A learned potential cooled each from a melt, at 10 K/ps from 1,900 to 700 K, at no pressure. r²SCAN relaxed the cells to zero pressure, though a cube keeps a shear stress of about 1 GPa, and aged them: it put a vacancy (neutral, and +2) or a proton at each O, or a hydride beside each metal atom, relaxed, undid that and relaxed again, and kept any form that was over 0.04 eV lower with no O–O or metal–metal bond. A wider search can still find lower ones. A sputtered or ALD film isn't made so, and its structure may differ.", "known_errors": "An initial-state shift can have the wrong sign beside a defect: in our first 450 or so defects, r²SCAN's hole added 0.4 to 1.0 eV at a hydroxyl, and took 0.3 to 1.0 eV from a metal with trapped electrons, 0.2 ± 0.1 from a hydride's metal and 0.1 ± 0.2 from an O beside a vacancy. Beside a charged defect that was alone, with no free carriers, the shifts would be roughly 0.2 eV higher for each positive charge and lower for each negative one, which can be 100% of them, and that isn't added. The few drawn atoms leave the zero of the shifts with a hole unsure by about 0.04 eV, or 8% of a shift of 0.5 eV. In five defects' cells, a cutoff of 600 eV or four k-points moved r²SCAN's shifts by at most 0.01 eV, or 2% of their mean size. Between gases, such shifts were within about 5% of those of PySCF with all electrons, though each metal had only two or three gases. No larger cell was tried, and no second code has repeated a film.", "lab_check": "Against hydroxyls' measured O 1s shifts in eight crystalline hydroxides and oxyhydroxides, r²SCAN's were 14% (0.16 eV) off on average, mostly too small, which passes our bar of 25%. LAK's and HSE06's were 12% off. In amorphous InGaZnO₄, ZnGa₂O₄ and ZnAl₂O₄, seven separations of O 1s from a metal's line, less the same in that metal's own oxide, were 92% (0.23 eV) off in r²SCAN, which misses that bar, though the sources themselves scatter by 0.1 to 0.3 eV. The shifts of metal–metal bonds in GaSe and InSe had the right sign and were 33% too small, but are too few for a test. No shift at a vacancy or a hydride was checked.", "series": "XPS shifts: added H atoms in amorphous InGaZnO₄", "cell": {"name": "cell 7, site 105", "atoms_with_no_defect": "In24 Ga24 Zn24 O96", "side_Å": 12.85, "film's_density_g/cm³": 5.84}, "charge": "−1", "hydrogen_is": "H on metal", "atoms_within_4_Å_of_the_defect_or_described_below,_by_their_numbers_in_this_cell,_xyz_in_Å": "H 168: 0.00 0.00 0.00; In 20: -0.72 -1.48 -0.79; In 5: 1.31 1.35 -0.57; O 164: 2.46 -0.10 0.55; O 78: -2.20 -0.98 0.76; O 105: 0.49 0.62 -2.43; Ga 39: -1.38 -0.39 2.30; Zn 53: 1.67 -1.67 1.38; O 121: -0.39 2.62 -0.84; O 149: -1.16 1.39 2.19; O 129: 0.25 -1.18 2.60; O 120: 0.76 -2.76 0.01; Zn 48: -1.33 1.34 -2.33; O 150: -1.67 -1.05 -2.60; In 7: -1.88 2.63 0.64; O 110: -2.98 1.30 -1.38; O 104: 2.43 2.75 0.79; Zn 60: -3.88 0.21 0.13; O 130: -1.70 -3.51 -0.54; O 101: 1.11 -2.05 -3.21", "about_this_form": ["This form came from a search for H on metal, which usually isn't the lowest at this charge: in r²SCAN a hydroxyl beside a metal–metal bond is often lower.", "The film doesn't go back once this defect is undone, so its changes include a lasting rearrangement."], "atoms": [{"line": "O 1s of atom 150", "is": "the most changed O within 4 Å", "neighbours_(and_how_many_O_each_metal_has)": "Ga at 1.88 Å (4 O), Zn at 1.94 Å (4 O), In at 2.09 Å (4 O), Zn at 2.44 Å (5 O)", "from_the_defect_Å": 3.27, "in_the_perfect_film": "Ga at 1.86 Å (4 O), Zn at 1.92 Å (4 O), In at 2.15 Å (5 O), Zn at 2.38 Å (5 O)", "moved_from_there_Å": 0.14, "initial-state_shift_in_r²SCAN_eV": 0.3, "of_which_the_change_from_the_perfect_film_eV": 0.29, "shift_with_the_hole_eV": {"r²SCAN": 0.21, "LAK": 0.22, "HSE06": 0.21}}, {"line": "In 3d of atom 20", "is": "the nearest metal to an H on metal", "neighbours": "O at 2.09, 2.12, 2.20 and 2.27 Å; H at 1.82 Å; nearest metal Zn at 3.02 Å", "from_the_defect_Å": 1.82, "in_the_perfect_film": "O at 2.06, 2.10, 2.15, 2.20 and 2.26 Å; nearest metal Zn at 3.02 Å", "moved_from_there_Å": 0.25, "initial-state_shift_in_r²SCAN_eV": 0.4, "of_which_the_change_from_the_perfect_film_eV": 0.43, "shift_with_the_hole_eV": {"r²SCAN": 0.21, "LAK": 0.24, "HSE06": 0.18}}], "other_atoms_within_4_Å": {"columns": "the atom (and its neighbours), its distance from the defect in Å, its initial-state shift in r²SCAN, and the change in that from the perfect film, in eV", "rows": ["In 5 (5 O and 1 H, was 5 O) 1.96 -0.09 0.19", "O 164 (In3Zn) 2.52 -0.04 -0.01", "O 78 (InGaZn2) 2.53 -0.14 -0.13", "O 105 (InGaZn, was In2Zn) 2.55 -0.69 -0.11", "Ga 39 (4 O) 2.71 -0.32 -0.01", "Zn 53 (4 O) 2.74 0.10 0.07", "O 121 (In2Zn2) 2.77 -0.26 0.04", "O 149 (InGaZn) 2.84 -0.55 -0.06", "O 129 (Ga2Zn) 2.86 0.14 0.03", "O 120 (InGaZn2) 2.87 -0.05 0.01", "Zn 48 (5 O) 3.00 -0.48 0.02", "In 7 (5 O, was 6 O) 3.30 -0.15 0.07", "O 110 (GaZn2, was InGaZn2) 3.53 -0.39 0.11", "O 104 (In3Zn) 3.75 0.02 -0.04", "Zn 60 (6 O) 3.89 -0.19 -0.07", "O 130 (InGaZn2) 3.94 0.27 0.01", "O 101 (InGaZn) 3.97 -0.04 -0.09"]}, "initial-state_shifts_in_r²SCAN_of_the_cell's_96_O": {"mean_change_from_the_perfect_film_of_the_12_within_4_Å_eV": 0.0, "greatest_eV": {"here": 0.81, "at_the_same_sites_in_the_perfect_film": 0.81}, "number_over_+0.8_eV": {"here": 1, "at_the_same_sites_in_the_perfect_film": 1}}, "rough_addition_to_the_shifts_beside_the_defect_if_it_were_alone,_with_no_background_or_free_carriers,_as_a_point_charge_in_the_film's_calculated_static_permittivity_eV": -0.2, "mean_seconds_for_one_hole_on_16_vCPUs,_with_the_last_two_starting_from_r²SCAN's_orbitals": {"the start in PBEsol": 202, "r²SCAN": 439, "LAK": 387, "HSE06": 2570}, "run_times": ["r²SCAN ground state, with core levels and field gradients, in VASP, 2 runs (168 to 169 atoms): 541 to 613 s each on 16 vCPUs (AMD EPYC, Intel Xeon).", "single points with a core hole in r²SCAN, then LAK, then HSE06, in VASP, 2 runs (169 atoms): 3,273 to 3,928 s each on 16 vCPUs (Intel Xeon).", "LAK ground state, with core levels and field gradients, in VASP (169 atoms): 683 s on 16 vCPUs (Intel Xeon).", "HSE06 ground state, with core levels and field gradients, in VASP (169 atoms): 2,842 s on 16 vCPUs (Intel Xeon)."]}